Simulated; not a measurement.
{"formula": "Ba2TbReO6", "space_group": "Fm-3m", "property": "optical response and colour of a metal", "method": {"name": "r²SCAN", "program": "our DFT code", "known_error": "In our tests on 21 metals, its reflectance near 633 nm missed the measured one by 4 percentage points in the median, but by 19 to 28 in copper, TiN and AuAl₂, and in an earlier test by 38 in VN."}, "notes": ["The spectrum is that of independent particles, without local fields or spin–orbit coupling. The free electrons' damping isn't calculated, but taken as 0.1 eV. The transitions between bands are smeared by 0.1 eV, and their lifetimes, which would smooth peaks and dips, are left out.", "A reflectance is a flat surface's at normal incidence, and the colour is that of its mirror reflection in daylight. They and ε are means over polarisations. The film is free-standing and has that mean ε, and the sunlight is AM1.5G. The sphere is far smaller than the wavelength, and a value for a range is a mean over photon energy. The dip is the lowest clear local minimum from 390 to 750 nm, and its place is only rough.", "These are the figures of the magnetic order that is given, and can change much with that order. The plasma energy and colour can be far off if the moments are false. Its magnetic order, with its orbitals, has less symmetry than the structure, and so adds to any difference between polarisations. Domains, or warmth, would average that part out. The 4f electrons of Tb are held in the core, so every transition from or to them is missing.", "The lowest plasmon is taken as the first energy at which ε₁ rises through zero with an ε₂ under 2, or under 5 if that zero is sharp. The strongest peak of energy loss can lie far higher.", "The remaining notes are on the crystal's structure and ground state.", "Tb is calculated as trivalent, with its 4f electrons held in the core, so their moment and levels are left out. Its PAW file is pslibrary's, regenerated with an added f projector that was set by agreement with VASP.", "Without a U, r²SCAN can turn an insulating oxide or halide with moments into a metal.", "The ground state's values with spin–orbit coupling are our DFT code's without it, plus the changes that VASP finds in r²SCAN, since our DFT code can't add it with our PAW files that hold 4f electrons in the core.", "The magnetic orders were compared without spin–orbit coupling, which is strong on Re, and can change which is lowest.", "r²SCAN can give a metal moments that are too large, or that the real one lacks, and can choose the wrong order."], "caution": "Some of these results are doubtful; see the notes after them.", "structure": {"cell": {"a": 8.405}, "sites": [["Ba", "8c", 0.25, 0.25, 0.25], ["Tb", "4a", 0, 0, 0], ["Re", "4b", 0.5, 0.5, 0.5], ["O", "24e", 0.2665, 0, 0]], "relaxed_in": "r²SCAN", "starting_structure": "a calculated one from the Open Quantum Materials Database"}, "values": {"unscreened_plasma_energy_of_free_electrons_eV": 1.73, "polarisation_of_plasmon_and_onset": "in the direction in which the crystal conducts best", "lowest_plasmon_eV": 0.93, "interband_onset_eV": null, "width_of_clear_window_above_plasmon_eV": 0.28, "reflectance_percent": {"450 nm": 14, "550 nm": 10, "633 nm": 6, "650 nm": 5}, "permittivity_at_633_nm": {"ε1": 2.7, "ε2": 0.06}, "dip_in_reflectance": {"wavelength_nm": 690, "reflectance_percent": 2}, "interband_ε2": {"0.5 eV": 0.5, "0.75 eV": 0.04, "1 eV": 0.05, "1.25 eV": 3.7, "1.5 eV": 6.8, "2 eV": 0.02, "3 eV": 0.12, "5 eV": 4.7}, "colour_CIELAB": {"L*": 37, "a*": -4, "b*": -12, "C*": 12}, "sunlight_absorbed_by_an_opaque_piece_percent": 77, "daylight_through_a_10_nm_film_percent": 97, "width_of_hyperbolic_range_eV": null, "absorption_of_a_small_sphere_in_water_um2_per_um3": {"400 to 700 nm": 0.27, "700 to 1350 nm": 9.9}, "mean_interband_ε2_from_800_to_2500_nm": 2.6}, "ground_state": {"method": "r²SCAN", "program": "our DFT code", "energy_above_hull_meV_per_atom": 0, "magnetic_order_without_4f_moments": "antiferromagnetic"}, "notes_on_the_results": {"notes": ["The free electrons' plasma energy is 1.73 eV (2.1 at 41° from b, 2.1 at 36° from c and 0.4 at 55° from c). The plasmon is given for light polarised in the direction in which the crystal conducts best. With the transitions between bands, the lowest plasmon lies at 0.93 eV, where that polarisation's ε₁ rises through zero and ε₂, with the free electrons' part, is 0.55.", "Up to 8 eV, the mean ε₂ of the transitions between bands has local peaks of 12 at 1.4 eV, 2.9 at 3.7 eV and 5.1 at 4.6 eV. For light polarised in the direction in which the crystal conducts best, the ε₂ of the transitions between bands is already over 1 at 0.3 eV, the lowest energy that is looked at, so no onset is given. But it falls under 1 higher up. Counting only energies below 5 eV, it stays there longest from 1.61 eV, and that stretch ends at 3.48 eV. It stays under 1 from the plasmon up to 1.21 eV, which is a clear window of 0.28 eV.", "At 633 nm, depending on the polarisation, the reflectance runs from 4 to 7%, a contrast of 2 points by the unrounded values.", "Between 0.5 and 5 eV, a small sphere of it in water absorbs with its most prominent peak at 0.76 eV, where its cross-section for each volume is 53 μm² per μm³ and ε is −3.4 + 1.0i for the polarisation that absorbs most. The sphere's plasmon needs ε₁ near −3.5 and a small ε₂.", "From 0.3 eV, the lowest energy that is looked at, to 0.89 eV the crystal is hyperbolic: ε₁ is negative for one polarisation and positive for another, and in both larger in size than ε₂. The loss matters least at 0.61 eV, where ε is −8.7 + 2.2i at 35° from a and 7.5 + 0.13i at 55° from c. Its upper end is set by the negative ε₁, and just beyond it ε is −0.49 + 0.60i at 38° from c.", "Along the direction that has next to no free electrons, ε₁ is negative near 1.6 eV, just above a strong transition between bands. Local fields would move that resonance up, and its lifetime, which the smearing here gives no far tail, would weaken it. So a contrast, a colour or a hyperbolic range that rests on it is unreliable.", "The order of its spins splits polarisations that the structure makes alike, so its contrast between polarisations and any hyperbolic range may owe something to that order, and aren't given as values.", "The remaining notes are on the crystal's structure and ground state.", "The Re ions lie on a symmetry axis and, by a rough count from the net moment, may have their d level partly filled. Uniform strains that split it led to no clearly lower state, but no run started from a Jahn–Teller distortion that alternates from ion to ion. So r²SCAN could have missed a gap that needs such a distortion, or an order of the orbitals or charges.", "Spin–orbit coupling takes the ground state's density of states at the Fermi level from 0.41 to 0.29 per eV per atom."]}, "run_times": {"this_property": ["Our DFT code, r²SCAN single point with independent-particle optics (20 atoms, 338 k-points, 131 empty bands, spin-polarised): 3.6 h on 16 vCPUs (AMD EPYC)."]}}